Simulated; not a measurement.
{"formula": "K2Au2ThTe4", "space_group": "C2/m", "property": "spin–orbit splittings at the band edges", "method": {"name": "r²SCAN with spin–orbit coupling", "program": "dft", "known_error": "In our tests on 11 semiconductors with no atom heavier than tellurium, r²SCAN's split-off energies were typically 5% under the measured ones (in Carrier and Wei, arXiv:cond-mat/0403409), while its gaps are usually too narrow, and its spin splittings have had only one test against measurement (Sakano et al., arXiv:1205.3005)."}, "notes": ["The bands, and so the gap, were made self-consistent with spin–orbit coupling, with no atom moved.", "The crystal has an inversion, which with time reversal keeps every level twofold, so no band's spins are split.", "The remaining notes are on the crystal's structure and ground state.", "Without spin–orbit coupling, a narrow gap in r²SCAN+rVV10 of a compound of Sb, Te, Hg or Tl can be too wide as well as too narrow."], "caution": "The crystal's structure or ground state is in some doubt; see the notes after the results.", "values": {"r²SCAN_gap_without_the_coupling_eV": 0.69, "r²SCAN_gap_with_the_coupling_eV": 0.65, "valence_top_at": "Γ", "conduction_bottom_at": "Γ", "valence_spin_splitting_meV": 0, "valence_spin_splitting_coefficient_α_eV_Å": 0, "conduction_spin_splitting_meV": 0, "conduction_spin_splitting_coefficient_α_eV_Å": 0}, "structure": {"cell": {"a": 16.425, "b": 4.518, "c": 8.358, "beta": 110.09}, "sites": [["K", "4i", 0.1363, 0, 0.5879], ["Au", "4i", 0.343, 0, 0.9885], ["Th", "2a", 0, 0, 0], ["Te", "4i", 0.2024, 0, 0.2042], ["Te", "4i", 0.4914, 0, 0.2612]], "relaxed_in": "r²SCAN+rVV10", "starting_structure": "a calculated one from the Alexandria database"}, "ground_state": {"method": "r²SCAN+rVV10", "program": "dft", "energy_above_hull_meV_per_atom": 27, "magnetic_order": "none"}, "notes_on_the_results": {"notes": ["Without the coupling, neither edge is a threefold level that lies clear of the other bands, so no split-off energy is given.", "The remaining notes are on the crystal's structure and ground state.", "The crystal's relaxation moved far from the starting structure."]}, "run_times": {"this_property": ["r²SCAN single point, 2 runs (9 atoms): 13 s (36 k-points) and 24 s (128 k-points) on 4 vCPUs (Intel Xeon).", "r²SCAN single point with band energies (9 atoms, 80 k-points, bands at 141 k-points): 14 s on 16 vCPUs (Intel Xeon).", "r²SCAN single point with band energies (9 atoms, 80 k-points, bands at 5 k-points): 18 s on 4 vCPUs (Intel Xeon).", "r²SCAN+SOC single point with band energies (9 atoms, 60 k-points, with a search for the band edges over many further k-points): 18 s on 16 vCPUs (Intel Xeon).", "Together these used 12 vCPU-minutes."]}}